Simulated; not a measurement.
{"title": "SiH₂* → Si* + H₂(g), bridging neighbouring atoms of two dimers in one row (Ge and Ge) on Ge(001)-2×1", "sort": "elimination from an adsorbed fragment", "process": "epitaxy on Ge from the vapour, or its doping, pretreatment or contamination", "equation": "SiH₂* → Si* + H₂(g)", "surface": "Ge(001)-2×1: rows of dimers, eight to a cell. It is clean but for the reacting site. The site is neighbouring atoms of two dimers in one row (Ge and Ge), which the group bridges. In the equation, * marks a group on the surface.", "series": [{"series": "elimination from an adsorbed fragment, as the crystal changes (reaction: SiH₂* → Si* + H₂(g); face: (001)-2×1; cover of the other sites: none; site: neighbouring atoms of two dimers in one row, bridged)", "what_changes": "the crystal", "here": "Ge, bridging neighbouring atoms of two dimers in one row (Ge and Ge)"}, {"series": "elimination from an adsorbed fragment, as the site changes (reaction: SiH₂* → Si* + H₂(g); crystal: Ge; face: (001)-2×1; cover of the other sites: none)", "what_changes": "the site", "here": "bridging neighbouring atoms of two dimers in one row (Ge and Ge)"}, {"series": "elimination from an adsorbed fragment, as the reaction changes (crystal: Ge; face: (001)-2×1; cover of the other sites: none; bridging neighbouring atoms of two dimers in one row (Ge and Ge))", "what_changes": "the reaction", "here": "SiH₂* → Si* + H₂(g)"}, {"series": "elimination from an adsorbed fragment, as the cover of the other sites changes (reaction: SiH₂* → Si* + H₂(g); crystal: Ge; face: (001)-2×1; bridging neighbouring atoms of two dimers in one row (Ge and Ge))", "what_changes": "the cover of the other sites", "here": "none"}], "method": {"slab": "The slab has 7 atomic layers, and was built at the bulk's r²SCAN+rVV10 lattice constants. Its lowest two layers are held, as is the underside's ending of H. The top's reconstruction and cover were chosen, and weren't tested against others. For this record DFT relaxed all but the 64 held atoms of the slab's 147 (Ge₁₁₂SiH₃₄), in a periodic cell of 16.00 by 16.00 Å at 90° (2.56 nm²) that is 25 Å high.", "dft": "Plane-wave PAW DFT in our DFT code, with a cutoff of 510 eV (around which the plane waves fade out), the single k-point (0.25, 0.25), Gaussian smearing of 0.02 eV and a dipole correction. Each gas is one molecule in a box, at the same cutoff. Structures were converged on r²SCAN+rVV10's own forces, to 0.03 eV/Å unless a doubt says otherwise, by our optimiser, in which a learned potential only chooses the next point. Each energy is then a single point with a search for lower electronic states, magnetic ones included. The values in HSE06-D3(BJ), rev-vdW-DF2 and RPBE are such single points on r²SCAN+rVV10's structures, and not those methods' own minima or saddles. RPBE has no dispersion term, so can put a state that dispersion binds, as it does a large adsorbed molecule, far too high.", "search": "Paths were searched with the potential PET-MAD (PET-MAD-S 1.6, learned from r²SCAN without spin), with D3(BJ) added. From 2 choices of reacting atoms it relaxed 112 poses with the bonds half made, tried to climb from 16 of them to saddles, and drove the bonds from 10 other starts, and found 26 paths, repeats included. 5 of the lowest paths were then tried in DFT. The record gives one that runs downhill from the gas if there is one, and otherwise the lowest, preferring those without side reactions. Each saddle has a negative curvature in DFT, and was followed down on both sides. A lower path, or another reaction altogether, may exist.", "zero_point_terms": "They are harmonic, from the vibrations of 5 atoms at and around the reacting bonds, with all the others held. Each is for r²SCAN+rVV10's own states, and needn't suit a method whose value is between others. ", "warnings": "The optimiser's points go through the program's interface for dynamics, which can warn of a trajectory's energy whenever the search jumps to an unrelated structure. A real change of electronic state at a given structure shows against its single point, and is then listed as a doubt."}, "known_errors": ["This sort of step hasn't been checked against measurements. Where 17 of our saddles' energies from the gas were set against experiments, mostly for small molecules on silicon and metals, r²SCAN+rVV10 was off by 0.38 eV on average (70% of their mean size), and too low in 16. On the same structures the error was 0.30 eV (55%) in rev-vdW-DF2, 0.28 eV (51%) in RPBE.", "In 94 random steps of this kind, a second search with two to four times the tries found a path more than 0.1 eV lower, or one with no barrier, in 6, where barriers averaged 1.0 eV. Six slower ones hadn't ended, and neither search can find a mechanism that wasn't among its routes.", "On our structures, mostly of non-metals, VASP's single points repeated 133 of r²SCAN+rVV10's barriers to 0.008 eV on average (1% of their mean size), and 159 reaction energies to 0.012 eV (1%). A finer k-mesh moved such values by under 0.01 eV on average (under 1%), and by 0.17 eV at most.", "Energies are electronic ones, extrapolated to no smearing, with no zero-point, thermal or entropy terms and no spin–orbit coupling. They hold for this slab and coverage, and the slab's size wasn't varied for this case."], "reacting_bonds": {"site_and_mechanism": "the group's H leaves with one of its own H atoms", "bonds_to_form": ["H147–H146"], "bonds_to_break": ["Si145–H147", "Si145–H146"]}, "outcome": "One saddle was found on the path.", "values": [{"quantity": "barrier", "definition": "The energy of the saddle less that of the surface before the step.", "eV": {"r²SCAN+rVV10": 1.92, "HSE06-D3(BJ)": 1.95, "rev-vdW-DF2": 1.79, "RPBE": 1.82}, "agreement": "The slab's 3 methods with dispersion span 0.16 eV, or 8% of r²SCAN+rVV10's value.", "zero_point_term_to_add_eV": {"r²SCAN+rVV10": -0.12}}, {"quantity": "reverse barrier", "definition": "The energy of the saddle less that of the path's end.", "eV": {"r²SCAN+rVV10": 0.82, "HSE06-D3(BJ)": 0.89, "rev-vdW-DF2": 0.91, "RPBE": 0.91}, "agreement": "The slab's 3 methods with dispersion span 0.09 eV, or 11% of r²SCAN+rVV10's value.", "zero_point_term_to_add_eV": {"r²SCAN+rVV10": -0.02}}, {"quantity": "reaction energy", "definition": "The energy of the products apart less that of the surface before the step. It's negative where the step releases energy. The surface after was relaxed from this path's end, and may not be in its lowest form.", "eV": {"r²SCAN+rVV10": 1.17, "HSE06-D3(BJ)": 1.17, "rev-vdW-DF2": 0.94, "RPBE": 0.88}, "agreement": "The slab's 3 methods with dispersion agree on the sign, and span 0.23 eV, or 20% of r²SCAN+rVV10's value. RPBE, without dispersion, has the same sign as r²SCAN+rVV10.", "zero_point_term_to_add_eV": {"r²SCAN+rVV10": -0.15}}, {"quantity": "reaction energy before anything leaves", "definition": "The energy of the path's end less that of the surface before the step.", "eV": {"r²SCAN+rVV10": 1.1, "HSE06-D3(BJ)": 1.06, "rev-vdW-DF2": 0.88, "RPBE": 0.91}, "agreement": "The slab's 3 methods with dispersion agree on the sign, and span 0.22 eV, or 20% of r²SCAN+rVV10's value. RPBE, without dispersion, has the same sign as r²SCAN+rVV10.", "zero_point_term_to_add_eV": {"r²SCAN+rVV10": -0.1}}, {"quantity": "desorption energy of what leaves", "definition": "The energy of the products apart less that of the path's end. It includes the surface's relaxation afterwards, and no barrier to it was searched for.", "eV": {"r²SCAN+rVV10": 0.07, "HSE06-D3(BJ)": 0.11, "rev-vdW-DF2": 0.06, "RPBE": -0.04}, "agreement": "The slab's 3 methods with dispersion agree on the sign, and span 0.05 eV. RPBE, without dispersion, has the opposite sign to r²SCAN+rVV10.", "zero_point_term_to_add_eV": {"r²SCAN+rVV10": -0.05}}], "rate_constants": {"about": "log₁₀ of rates in s⁻¹ over one saddle at one site, by harmonic transition-state theory. Each takes its method's energies, and r²SCAN+rVV10's quantum vibrations of the atoms that the zero-point terms cover, with those under 50 cm⁻¹ raised to that. The spread is that of the methods with dispersion. It isn't the whole error, since tunnelling, other paths, anharmonic motion and the other atoms' entropy are left out. None is given where a barrier is too low for the theory, or from a molecule that the method binds by under 3kT. They haven't been checked against measurements, and aren't rates of growth or etching.", "tables": [{"of": "From the surface before the step over the saddle.", "rates": [{"celsius": 300, "log10_per_second": {"r²SCAN+rVV10": -2.6, "HSE06-D3(BJ)": -2.8, "rev-vdW-DF2": -1.5, "RPBE": -1.7}, "spread_in_decades": 1.3}, {"celsius": 400, "log10_per_second": {"r²SCAN+rVV10": -0.2, "HSE06-D3(BJ)": -0.4, "rev-vdW-DF2": 0.8, "RPBE": 0.6}, "spread_in_decades": 1.2}, {"celsius": 500, "log10_per_second": {"r²SCAN+rVV10": 1.6, "HSE06-D3(BJ)": 1.4, "rev-vdW-DF2": 2.5, "RPBE": 2.3}, "spread_in_decades": 1.1}]}]}, "states": {"about": "All of these are r²SCAN+rVV10's, unless a key names another method. An atom's number is its place in the cell, and a bonded neighbour is any atom within about 1.3 times the sum of the covalent radii, which at a saddle can be a mere contact. Energies count from the surface before the step, with any arriving gas far away. An imaginary wavenumber is from DFT's curvature along a direction that the optimiser's model gave, so its size is a lower limit. Stiff vibrations are the harmonic ones above 1300 cm⁻¹, of the atoms around the reacting bonds alone. Bader's charges are left out where their basins were doubtful, and on a slab with covalent bonds between like atoms, where their signs can mislead. Löwdin's are on another scale, and are too positive by the electrons that their orbitals miss, as their mean shows. A slab's gap and edges are those of the whole thin slab at its k-points, surface states and underside included, so they aren't the material's own. Those points omit Γ, so they can overstate even the slab's gap, and serve only to compare states. Where a molecule has no bound empty level, its LUMO is a state of its box. The dipole is the whole cell's, and is positive where its positive end is on top.", "in_order": [{"state": "the surface before the step", "is": "a minimum", "energy_eV": 0.0, "lengths_Å": {"H147–H146": 2.41, "Si145–H147": 1.49, "Si145–H146": 1.49}, "stiff_vibrations_per_cm": [2148, 2171], "bonded_neighbours_Å": {"Si145": "H147 1.49, H146 1.49, Ge15 2.46, Ge11 2.47", "H146": "Si145 1.49", "H147": "Si145 1.49"}, "loewdin_charges_e": {"Si145": 0.38, "H146": -0.07, "H147": -0.06, "mean of all atoms": 0.03}, "gap_eV": {"r²SCAN+rVV10": 0.7, "HSE06-D3(BJ)": 1.05}, "band_edges_from_the_vacuum_eV": {"r²SCAN+rVV10": {"highest_filled": -5.07, "lowest_empty": -4.37}, "HSE06-D3(BJ)": {"highest_filled": -5.17, "lowest_empty": -4.12}}, "dipole_e_Å": -0.06}, {"state": "the path's start", "is": "a minimum", "energy_eV": 0.0, "lengths_Å": {"H147–H146": 2.41, "Si145–H147": 1.49, "Si145–H146": 1.49}}, {"state": "the saddle", "is": "a saddle", "energy_eV": 1.92, "lengths_Å": {"H147–H146": 1.06, "Si145–H147": 1.65, "Si145–H146": 1.59}, "angles_deg": {"Si145–H147–H146": 68, "Si145–H146–H147": 74}, "imaginary_wavenumber_per_cm": 971, "stiff_vibrations_per_cm": [1672, 1844], "bonded_neighbours_Å": {"Si145": "H146 1.59, H147 1.65, Ge11 2.49, Ge15 2.52", "H146": "Si145 1.59", "H147": "Si145 1.65"}, "loewdin_charges_e": {"Si145": 0.07, "H146": 0.07, "H147": 0.11, "mean of all atoms": 0.03}, "gap_eV": {"r²SCAN+rVV10": 0.71, "HSE06-D3(BJ)": 1.06}, "dipole_e_Å": -0.01}, {"state": "the path's end", "is": "a minimum", "energy_eV": 1.1, "lengths_Å": {"H147–H146": 0.75, "Si145–H147": 4.8, "Si145–H146": 4.91}, "stiff_vibrations_per_cm": [4339], "bonded_neighbours_Å": {"Si145": "Ge15 2.41, Ge27 2.48, Ge11 2.49", "H146": "H147 0.75", "H147": "H146 0.75"}, "loewdin_charges_e": {"Si145": 0.07, "H146": 0.04, "H147": 0.04, "mean of all atoms": 0.03}, "gap_eV": {"r²SCAN+rVV10": 0.65, "HSE06-D3(BJ)": 0.99}, "dipole_e_Å": -0.11, "other_bonds_since_the_reactants": "Ge27–Si145 formed"}, {"state": "the surface after the step", "is": "a minimum", "bonded_neighbours_Å": {"Si145": "Ge15 2.41, Ge27 2.48, Ge11 2.49"}, "loewdin_charges_e": {"Si145": 0.07, "mean of all atoms": 0.03}, "gap_eV": {"r²SCAN+rVV10": 0.62, "HSE06-D3(BJ)": 0.96}, "band_edges_from_the_vacuum_eV": {"r²SCAN+rVV10": {"highest_filled": -5.04, "lowest_empty": -4.42}, "HSE06-D3(BJ)": {"highest_filled": -5.14, "lowest_empty": -4.17}}, "dipole_e_Å": -0.13, "other_bonds_since_the_reactants": "Ge27–Si145 formed"}, {"state": "the leaving gas", "is": "a molecule of H₂", "lengths_Å": {"H147–H146": 0.74}, "stiff_vibrations_per_cm": [4433], "bonded_neighbours_Å": {"H146": "H147 0.74", "H147": "H146 0.74"}, "loewdin_charges_e": {"H146": 0.04, "H147": 0.04, "mean of all atoms": 0.04}, "homo_lumo_gap_eV": {"r²SCAN+rVV10": 10.91, "HSE06-D3(BJ)": 11.49}}]}, "structures": {"about": "Positions in Å of the reacting groups and the atoms that hold them, with the vacuum along +z. The slab is periodic in its plane, so two bonded atoms may be printed a cell apart. The minima and saddles are r²SCAN+rVV10's.", "the path's start": "Ge11 8.70 8.24 15.33; Ge15 8.84 11.76 15.35; Ge27 8.17 10.04 13.74; Si145 8.04 10.03 16.90; H146 6.55 9.94 16.92; H147 8.53 9.94 18.31", "the saddle": "Ge11 8.71 8.24 15.32; Ge15 8.85 11.76 15.32; Ge27 8.16 10.03 13.73; Si145 7.95 10.01 16.89; H146 8.86 9.90 18.19; H147 9.53 10.00 17.37", "the path's end": "Ge11 8.73 8.14 15.50; Ge15 8.93 11.85 15.39; Ge27 8.06 9.96 13.82; Si145 7.43 10.14 16.21; H146 11.82 8.61 17.78; H147 11.95 9.31 17.57"}, "run_times": ["relaxations with the learned potential PET-MAD and D3(BJ) (147 atoms): 70 s on 8 vCPUs (AMD EPYC).", "r²SCAN+rVV10 relaxation in our DFT code, with the learned potential PET-MAD choosing the steps, 3 runs (145 to 147 atoms): 142 to 314 s each on 16 vCPUs (AMD EPYC).", "r²SCAN+rVV10 single point in our DFT code, with a search for lower electronic states, 7 runs (145 to 147 atoms): 216 to 2,502 s each on 16 vCPUs (AMD EPYC, Intel Xeon).", "search for the step's paths with the learned potential PET-MAD and D3(BJ) (147 atoms): 637 s on 16 vCPUs (Intel Xeon).", "r²SCAN+rVV10 search for saddles and their ends in our DFT code, with the learned potential PET-MAD choosing the steps (147 atoms): 5,534 s on 16 vCPUs (AMD EPYC).", "r²SCAN+rVV10 relaxation of a molecule in our DFT code, with the learned potential PET-MAD choosing the steps (2 atoms): 13 s on 8 vCPUs (AMD EPYC).", "r²SCAN+rVV10 single point of a molecule in our DFT code, with a search for lower electronic states (2 atoms): 16 s on 8 vCPUs (AMD EPYC).", "rev-vdW-DF2 single point of a molecule in our DFT code, with a search for lower electronic states (2 atoms): 8 s on 8 vCPUs (AMD EPYC).", "RPBE single point of a molecule in our DFT code, with a search for lower electronic states (2 atoms): 5 s on 8 vCPUs (AMD EPYC).", "HSE06-D3(BJ) single point of a molecule in our DFT code, with a search for lower electronic states (2 atoms): 8 s on 8 vCPUs (AMD EPYC).", "rev-vdW-DF2 single point in our DFT code, with a search for lower electronic states (147 atoms): 319 s on 16 vCPUs (AMD EPYC).", "RPBE single point in our DFT code, with a search for lower electronic states (147 atoms): 252 s on 16 vCPUs (AMD EPYC).", "HSE06-D3(BJ) single point in our DFT code, with a search for lower electronic states (147 atoms): 38 s on one H200.", "rev-vdW-DF2 single points on 3 structures in our DFT code, with a search for lower electronic states (147 atoms): 561 s on 16 vCPUs (AMD EPYC).", "RPBE single points on 3 structures in our DFT code, with a search for lower electronic states (147 atoms): 431 s on 16 vCPUs (AMD EPYC).", "HSE06-D3(BJ) single points on 3 structures in our DFT code, with a search for lower electronic states (147 atoms): 102 s on one H200.", "r²SCAN+rVV10 force constants by finite differences in our DFT code, 4 runs (145 to 147 atoms): 390 to 1,080 s each on 16 vCPUs (AMD EPYC).", "r²SCAN+rVV10 force constants by finite differences in our DFT code (2 atoms): 22 s on 8 vCPUs (AMD EPYC)."]}